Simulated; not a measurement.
{"formula": "AlVO4", "space_group": "P-1", "property": "point defect", "of": {"defect": "Cr on V's site", "site": ["V", "2i", 0.4831, 0.1997, 0.3751]}, "method": {"name": "HSE06 supercell at one k-point, with the atoms held where r²SCAN left them after a search in PBEsol, and corrected for its size", "program": "VASP 6.6.1, with our DFT code for the band gap and the permittivities, and pydefect 0.10.1 for the correction", "known_error": "Twelve levels of V to Ni in five semiconductors, none an oxide or halide, lay 0.2 eV too near the valence band on average and up to 0.75."}, "notes": ["Where Cr has a partly filled d or f shell, its levels are less sure, since its structures and spins are r²SCAN's, and a hybrid too can misplace such a shell.", "Only the nearest neighbours are listed, so longer bonds may be left out.", "In such a compound of V, HSE06's gap may be too wide as well as too narrow, and the levels' depths err with it.", "The remaining notes are on the crystal's structure and ground state.", "In our tests on thirteen oxides of pentavalent V, the gap in r²SCAN was from 13% narrower than the measured one to 30% wider, and more often wider."], "caution": "Some of these results are doubtful; see the notes after them.", "structure": {"cell": {"a": 6.523, "b": 7.744, "c": 9.12, "alpha": 96.21, "beta": 107.21, "gamma": 101.43}, "sites": [["Al", "2i", 0.0372, 0.1926, 0.4924], ["Al", "2i", 0.2509, 0.8003, 0.0918], ["Al", "2i", 0.4609, 0.383, 0.7101], ["V", "2i", 0.0029, 0.4963, 0.7552], ["V", "2i", 0.196, 0.1002, 0.8438], ["V", "2i", 0.4831, 0.1997, 0.3751], ["O", "2i", 0.0426, 0.2007, 0.9255], ["O", "2i", 0.0492, 0.0233, 0.6427], ["O", "2i", 0.0492, 0.349, 0.3522], ["O", "2i", 0.1553, 0.3684, 0.6741], ["O", "2i", 0.1594, 0.5976, 0.9319], ["O", "2i", 0.2486, 0.6353, 0.2365], ["O", "2i", 0.2529, 0.7972, 0.5326], ["O", "2i", 0.2577, 0.935, 0.9342], ["O", "2i", 0.3546, 0.2267, 0.5239], ["O", "2i", 0.3582, 0.0093, 0.246], ["O", "2i", 0.4562, 0.2427, 0.8612], ["O", "2i", 0.4778, 0.3818, 0.2852]], "relaxed_in": "r²SCAN", "starting_structure": "a calculated one from the Materials Project"}, "values": {"host_band_gap_eV": 4.72, "stable_charges": [1, 0, -1], "transition_levels": [{"charges": "+1/0", "above_valence_band_eV": 2.04, "below_conduction_band_eV": 2.67}, {"charges": "0/-1", "above_valence_band_eV": 3.13, "below_conduction_band_eV": 1.58}]}, "ground_state": {"method": "r²SCAN", "program": "our DFT code", "energy_above_hull_meV_per_atom": 0, "magnetic_order": "none"}, "notes_on_the_results": {"notes": ["Charges from +1 to −1 were calculated, in a supercell of 108 atoms whose images lie 10.7 Å apart. There, at one mean-value k-point, away from Γ, VASP relaxed 14 defect structures with PBEsol, and then, with r²SCAN, the best at each charge that the defect held. A relaxation stops, often at its first step in the second functional, once it is predicted to gain under 4 meV more in the first or 8 meV in the second, and that gain is counted. One that runs out of steps may have up to 50 meV left. The size correction (after Kumagai and Oba) uses a static permittivity of 7.8 to 9.4 by axis. Of three sites it is on the one that is lowest at a charge of +1, by 0.06 and 0.13 eV in PBEsol. Its other charges were started only there, and on another site its levels may differ.", "VASP then ran HSE06 on three of the defect's structures and on the perfect cell, with the atoms held. Those are the states that were stable in r²SCAN or might become so, and the hybrid hasn't tested any other charge. The valence-band top is the perfect cell's highest level, moved by r²SCAN's step from its k-point to the true top, and the gap of 4.7 eV is HSE06's by our DFT code.", "As the Fermi level rises through the gap, the defect's charge goes from +1 to 0, then −1. (+1/0) lies 2.04 eV above the valence-band top and 2.67 eV below the conduction-band bottom. (0/−1) lies 3.13 eV above the valence-band top and 1.58 eV below the conduction-band bottom.", "Counting from the valence-band top, the study from r²SCAN's energies, in the same gap, has (+1/0) at 2.47 eV; (0/−1) at 3.53 eV.", "At a charge of +1, it has 4 O at 1.61 to 1.71 Å, where V had 4 O at 1.67 to 1.81 Å. At a charge of 0, with one unpaired electron and 88% of the atoms' spin on one Cr, it has 4 O at 1.66 to 1.80 Å, where V had 4 O at 1.67 to 1.81 Å. At a charge of −1, with two unpaired electrons and 93% of the atoms' spin on one Cr, it has 4 O at 1.72 to 1.87 Å, where V had 4 O at 1.67 to 1.81 Å.", "At a charge of −1, HSE06 leaves a force of 0.7 eV/Å, net of any in the perfect cell, on an atom, so that state might gain up to some tenths of an eV by relaxing."]}, "run_times": {"this_property": ["Our DFT code, r²SCAN single point (36 atoms, 24 k-points): 8 s on 16 vCPUs (AMD EPYC).", "Our DFT code, HSE06 single point with band energies (36 atoms, 12 k-points, bands at 4 k-points): 3.2 min on 16 vCPUs (AMD EPYC).", "Our DFT code, r²SCAN single point with band energies (36 atoms, 60 k-points, bands at 4 k-points): 13 s on 16 vCPUs (AMD EPYC).", "Our DFT code, r²SCAN DFPT Γ-point phonons, permittivity and Born charges with their ground state (36 atoms, 24 k-points, further k-points of its own for the field's response): 1.7 min on 16 vCPUs (AMD EPYC).", "pydefect, finite-size charge corrections, 15 runs: 2 s each on 4 vCPUs, summing to 30 s.", "Its runs, timed or not, include those on the perfect crystal, and the semilocal search for the defect's structures."]}}